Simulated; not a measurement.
{"material": "amorphous SiO₂/largely crystalline HfO₂ with an oxide layer of 75% Ta and 25% P", "family": "dipole layers between amorphous silica and largely crystalline hafnia", "design": {"dopant": "Ta", "codopant": "P", "share": 25}, "added_cations_1e14_per_cm2": {"P": 1.81, "Ta": 5.44}, "method": "Learned potentials made this structure. NEP89 quenched the two films, and PET-MAD relaxed them, and then, with every mass set to 25 u, melted the middle of the stack at 5000 K, held it at 3200 K for 4.5 ps, cooled it to 1400 K in 9 ps and then to 100 K, and relaxed it. r²SCAN at 500 eV (PAW, Γ point, dipole correction) then relaxed it for up to 12 steps, towards 0.12 eV/Å. Atoms tagged 0 stayed where the potentials put them, and those tagged 2 moved as one body. The undoped stacks' and crystalline oxides' values were calculated beforehand in the DFT code, with the same PAW files. A threshold shift is the vacuum step of a blank, which is the same stack with a layer of HfO₂, less this stack's. In trials with P alone, no chain of bonds joined the silica to the hafnia in 3 of 16 cells. The shift of such a cell is that of two separate faces with the oxide between them, and not of a bonded gate stack.", "check_against_measurements": "This method missed its check: for six elements, differences between mean shifts were 0.32 V off, where 0.25 was allowed and predicting no change gives 0.44. That supports a large change's direction, and not its size. The other quantities are unchecked.", "limits": "There is no silicon channel, gate metal or fixed charge, and the layer was put at the interface by hand. The potentials have no explicit long-range electrostatics. PET-MAD's energies favour large dipoles more than r²SCAN's do, so it probably exaggerates differences between layers. The slab's free faces can set its gap. The melt's height is fixed by an assumed volume for each oxide, which the added thickness mostly repeats.", "note": "This is one small glass. Its step scatters from glass to glass by 0.6 to 1.2 V, depending on the layer, so only the mean of many is a prediction. A state's shares are as the DFT code divides it among the atoms, and another division would give other shares.", "zero_of_the_shifts": "The blank only adds HfO₂ to HfO₂, which should shift nothing, yet its vacuum step lies 0.26 ± 0.05 V from that of the stack with no layer, for an unknown cause. So the zero of these shifts is unsure by about that much, and those from the blank were mostly more negative than the measured ones. This layer's mean shift is negative from the blank and positive from the stack with no layer, so the calculation doesn't show which way it moves a threshold.", "threshold_shift_of_all_cells_V": {"mean": -0.209, "standard_error": 0.077, "cells": 125, "mean_from_the_stack_with_no_layer": 0.042}, "r2SCAN": {"vacuum_step_hafnia_less_silica_eV": -2.394, "slab_gap_eV": 3.705, "highest_filled_state_shares": {"O": 0.92, "Si": 0.0, "Hf": 0.01, "Ta": 0.07, "P": 0.01}, "lowest_empty_state_shares": {"O": 0.4, "Si": 0.0, "Hf": 0.57, "Ta": 0.03, "P": 0.0}, "threshold_shift_V": 1.105, "largest_force_left_eV_per_angstrom": 0.098, "dopants": {"P": {"effective_coordination_number": 3.94, "oxygen_bond_angstrom": 1.535, "share_of_its_oxygens_on_Si": 0.0, "share_of_its_oxygens_on_Hf": 0.62}, "Ta": {"effective_coordination_number": 4.8, "oxygen_bond_angstrom": 1.928, "share_of_its_oxygens_on_Si": 0.17, "share_of_its_oxygens_on_Hf": 0.38}}, "Si_O_Si_bridges": 46, "oxygens_on_one_Si": 4, "O_O_bonds": 0}, "structure_from_the_learned_potentials": {"cell_angstrom": [10.5, 10.5, 30.0], "elements": "O O O Si O Si Si Si Si O O O Si O O Si O O Si O Si O O Si O Si O Si O Si O O O O O Si O O Si O Si O O O O O O Si O O O O O O O Si O Si Si Si Si O Si O O O O O Si O O O O Hf O Hf Hf O O O O O O O O O Hf Hf O O O Hf O Hf O O O O Hf O Hf O O O Hf O Hf Hf O O O O Hf Hf Hf O Hf Hf O Hf O O O Hf Hf Hf O O O Hf O Hf O O O O O O O O Hf O O O Ta O O O O O O O O P O O O Ta Ta O Ta O O Ta O O O Ta O O O P", "tags": "1010011110010111110000110000100011111101010100100001000111101011010101002212212212222111212111222221221121112122122111121111221212211121211112221111111111111111111111111111", "positions_angstrom": [[3.404, 5.39, 9.772], [8.64, 5.703, 7.601], [2.292, 9.817, 9.257], [5.654, 4.928, 6.791], [6.681, 10.021, 8.9], [5.962, 0.925, 9.165], [0.638, 4.185, 12.197], [3.888, 6.662, 10.659], [1.881, 4.968, 9.327], [6.353, 4.644, 8.237], [8.553, 8.902, 7.482], [0.728, 2.591, 12.323], [1.719, 0.686, 8.582], [8.311, 0.896, 12.002], [7.729, 6.171, 11.754], [9.34, 10.236, 11.462], [4.638, 0.605, 10.062], [0.392, 0.106, 11.751], [2.967, 1.622, 6.012], [2.766, 3.223, 5.702], [8.082, 9.222, 8.98], [2.188, 3.916, 8.07], [7.759, 7.896, 9.864], [1.352, 1.387, 11.45], [8.873, 7.211, 5.453], [7.969, 4.474, 8.447], [9.904, 9.843, 5.441], [2.728, 4.519, 6.655], [9.625, 4.651, 12.254], [0.227, 0.651, 5.982], [0.451, 7.987, 6.823], [4.494, 1.259, 5.519], [7.332, 3.453, 12.099], [9.16, 10.103, 9.829], [8.457, 4.443, 9.943], [2.976, 8.375, 9.393], [1.313, 1.63, 9.83], [6.416, 8.183, 12.317], [8.563, 2.838, 6.06], [2.909, 1.385, 11.875], [8.208, 5.837, 6.03], [6.911, 1.912, 10.031], [2.876, 1.287, 7.607], [5.658, 1.44, 12.276], [8.455, 3.114, 7.673], [5.592, 3.574, 5.925], [4.538, 0.694, 14.633], [9.53, 8.482, 6.269], [0.432, 0.506, 7.598], [6.58, 5.996, 5.983], [1.726, 0.815, 5.32], [2.449, 7.539, 10.742], [4.114, 5.325, 6.916], [0.811, 6.047, 8.609], [7.326, 1.817, 5.644], [7.75, 7.771, 11.485], [4.11, 9.771, 12.464], [4.349, 0.662, 11.681], [5.57, 6.998, 13.072], [1.43, 6.865, 7.357], [7.08, 1.909, 11.65], [1.761, 5.754, 6.206], [8.228, 4.665, 11.516], [1.24, 4.524, 10.737], [8.563, 4.352, 5.374], [4.818, 6.143, 11.875], [5.712, 1.647, 7.758], [4.539, 7.904, 9.744], [5.797, 2.002, 6.187], [8.934, 8.754, 12.034], [2.737, 7.598, 7.988], [9.898, 2.016, 5.678], [8.165, 3.066, 22.866], [9.639, 10.065, 24.251], [5.054, 9.005, 15.948], [9.64, 3.065, 24.251], [1.801, 8.315, 23.148], [6.932, 4.774, 21.032], [0.435, 4.813, 24.618], [2.914, 6.565, 22.863], [1.72, 1.753, 20.992], [5.636, 6.567, 22.669], [8.494, 1.316, 24.679], [3.242, 4.815, 24.677], [8.163, 6.568, 22.867], [0.415, 6.928, 18.797], [5.625, 2.991, 20.546], [3.017, 6.081, 20.239], [0.434, 8.316, 24.621], [1.493, 4.971, 20.997], [5.634, 10.065, 22.67], [4.8, 9.724, 20.676], [2.818, 7.763, 18.004], [10.28, 6.563, 20.609], [0.388, 3.064, 22.663], [5.683, 1.314, 24.626], [2.917, 3.065, 22.863], [8.494, 8.317, 24.68], [4.388, 3.064, 24.253], [4.318, 4.593, 20.515], [7.052, 1.316, 23.155], [3.241, 1.316, 24.676], [4.474, 1.308, 20.441], [9.237, 3.357, 18.126], [7.053, 4.816, 23.153], [9.907, 8.883, 20.018], [6.248, 6.678, 20.537], [2.724, 1.387, 19.319], [0.385, 10.064, 22.664], [4.399, 7.589, 20.582], [0.386, 6.566, 22.664], [8.495, 4.818, 24.678], [9.118, 7.99, 18.024], [7.05, 8.316, 23.156], [1.804, 4.813, 23.148], [3.967, 2.544, 18.077], [5.013, 4.489, 17.544], [1.399, 8.861, 19.085], [1.747, 6.315, 16.188], [4.385, 10.064, 24.254], [1.683, 7.697, 20.873], [6.822, 4.914, 16.63], [9.528, 1.363, 20.361], [7.976, 4.871, 18.777], [1.802, 1.315, 23.147], [9.639, 6.566, 24.251], [10.34, 1.573, 16.858], [5.683, 4.814, 24.623], [4.66, 3.518, 15.766], [4.386, 6.564, 24.253], [5.638, 3.064, 22.669], [8.388, 10.292, 20.396], [6.433, 3.437, 18.782], [8.297, 6.812, 19.745], [3.241, 8.315, 24.675], [6.864, 8.626, 21.039], [0.434, 1.316, 24.619], [6.953, 1.201, 21.033], [2.913, 9.877, 20.108], [9.517, 4.682, 20.31], [0.097, 2.958, 20.568], [2.913, 10.065, 22.864], [8.163, 10.066, 22.867], [5.682, 8.315, 24.628], [7.85, 6.102, 15.599], [4.326, 7.578, 13.894], [10.295, 0.036, 14.742], [4.258, 6.227, 16.512], [1.751, 0.14, 18.142], [2.967, 5.336, 18.286], [8.924, 6.034, 17.37], [2.396, 1.45, 15.992], [1.072, 2.828, 18.698], [2.915, 6.475, 17.16], [6.024, 5.994, 18.728], [1.155, 4.928, 13.584], [0.606, 3.963, 16.512], [0.237, 5.413, 15.184], [0.908, 0.014, 16.067], [7.544, 8.039, 16.594], [3.957, 9.383, 14.37], [8.99, 4.634, 15.03], [9.717, 6.957, 15.068], [4.222, 1.787, 16.16], [5.338, 9.396, 18.794], [2.281, 9.39, 15.11], [5.9, 0.847, 16.872], [6.283, 9.563, 17.237], [6.593, 6.322, 14.173], [7.949, 9.766, 18.492], [0.128, 9.043, 17.238], [0.048, 2.916, 17.483]]}, "structure_after_r2SCAN": {"cell_angstrom": [10.5, 10.5, 30.0], "elements": "O O O Si O Si Si Si Si O O O Si O O Si O O Si O Si O O Si O Si O Si O Si O O O O O Si O O Si O Si O O O O O O Si O O O O O O O Si O Si Si Si Si O Si O O O O O Si O O O O Hf O Hf Hf O O O O O O O O O Hf Hf O O O Hf O Hf O O O O Hf O Hf O O O Hf O Hf Hf O O O O Hf Hf Hf O Hf Hf O Hf O O O Hf Hf Hf O O O Hf O Hf O O O O O O O O Hf O O O Ta O O O O O O O O P O O O Ta Ta O Ta O O Ta O O O Ta O O O P", "tags": "1010011110010111110000110000100011111101010100100001000111101011010101002212212212222111212111222221221121112122122111121111221212211121211112221111111111111111111111111111", "positions_angstrom": [[3.41, 5.374, 9.756], [8.64, 5.703, 7.601], [2.294, 9.821, 9.266], [5.654, 4.928, 6.791], [6.681, 10.021, 8.9], [5.968, 0.929, 9.156], [0.645, 4.18, 12.175], [3.898, 6.655, 10.616], [1.882, 4.965, 9.314], [6.353, 4.644, 8.237], [8.553, 8.902, 7.482], [0.747, 2.593, 12.324], [1.719, 0.686, 8.582], [8.317, 0.924, 11.995], [7.774, 6.189, 11.778], [9.336, 10.254, 11.458], [4.636, 0.617, 10.041], [0.392, 0.112, 11.747], [2.967, 1.622, 6.012], [2.766, 3.223, 5.702], [8.082, 9.222, 8.98], [2.188, 3.916, 8.07], [7.762, 7.898, 9.87], [1.355, 1.389, 11.438], [8.873, 7.211, 5.453], [7.969, 4.474, 8.447], [9.904, 9.843, 5.441], [2.728, 4.519, 6.655], [9.625, 4.615, 12.248], [0.227, 0.651, 5.982], [0.451, 7.987, 6.823], [4.494, 1.259, 5.519], [7.311, 3.471, 12.089], [9.154, 10.107, 9.831], [8.457, 4.451, 9.945], [2.979, 8.379, 9.385], [1.308, 1.636, 9.825], [6.408, 8.184, 12.311], [8.563, 2.838, 6.06], [2.913, 1.395, 11.863], [8.208, 5.837, 6.03], [6.915, 1.918, 10.023], [2.876, 1.287, 7.607], [5.659, 1.435, 12.258], [8.455, 3.114, 7.673], [5.592, 3.574, 5.925], [4.47, 0.699, 14.559], [9.53, 8.482, 6.269], [0.432, 0.506, 7.598], [6.58, 5.996, 5.983], [1.726, 0.815, 5.32], [2.466, 7.531, 10.73], [4.114, 5.325, 6.916], [0.811, 6.047, 8.609], [7.326, 1.817, 5.644], [7.756, 7.782, 11.486], [4.104, 9.762, 12.397], [4.349, 0.673, 11.649], [5.532, 6.998, 13.025], [1.43, 6.865, 7.357], [7.077, 1.924, 11.637], [1.761, 5.754, 6.206], [8.228, 4.672, 11.512], [1.244, 4.529, 10.728], [8.563, 4.352, 5.374], [4.837, 6.126, 11.82], [5.712, 1.647, 7.758], [4.544, 7.904, 9.719], [5.797, 2.002, 6.187], [8.92, 8.779, 12.043], [2.737, 7.598, 7.988], [9.898, 2.016, 5.678], [8.04, 3.083, 22.783], [9.514, 10.082, 24.168], [5.056, 9.012, 15.837], [9.515, 3.082, 24.168], [1.676, 8.332, 23.065], [6.824, 4.792, 20.954], [0.309, 4.83, 24.536], [2.789, 6.582, 22.78], [1.617, 1.77, 20.911], [5.51, 6.584, 22.586], [8.368, 1.333, 24.596], [3.117, 4.832, 24.594], [8.038, 6.585, 22.784], [0.322, 6.941, 18.745], [5.509, 3.022, 20.466], [2.919, 6.126, 20.152], [0.309, 8.333, 24.539], [1.381, 5.008, 20.917], [5.509, 10.082, 22.587], [4.721, 9.754, 20.568], [2.74, 7.719, 18.026], [10.179, 6.556, 20.533], [0.263, 3.081, 22.58], [5.557, 1.332, 24.543], [2.791, 3.082, 22.78], [8.369, 8.334, 24.597], [4.263, 3.081, 24.17], [4.192, 4.616, 20.454], [6.926, 1.333, 23.072], [3.116, 1.333, 24.593], [4.369, 1.336, 20.35], [9.119, 3.357, 18.006], [6.928, 4.833, 23.07], [9.814, 8.917, 19.944], [6.164, 6.698, 20.449], [2.622, 1.416, 19.237], [0.26, 10.081, 22.581], [4.315, 7.619, 20.515], [0.261, 6.583, 22.581], [8.37, 4.835, 24.596], [9.042, 8.01, 17.951], [6.924, 8.334, 23.073], [1.678, 4.831, 23.065], [3.869, 2.564, 17.979], [4.926, 4.499, 17.452], [1.311, 8.89, 19.025], [1.639, 6.366, 16.161], [4.26, 10.082, 24.171], [1.581, 7.728, 20.81], [6.762, 4.932, 16.602], [9.416, 1.395, 20.315], [7.88, 4.884, 18.673], [1.677, 1.333, 23.064], [9.514, 6.583, 24.168], [10.263, 1.577, 16.766], [5.558, 4.832, 24.54], [4.61, 3.527, 15.675], [4.261, 6.581, 24.17], [5.512, 3.081, 22.586], [8.292, 10.306, 20.32], [6.321, 3.458, 18.71], [8.204, 6.825, 19.657], [3.116, 8.332, 24.592], [6.783, 8.657, 20.955], [0.308, 1.333, 24.536], [6.836, 1.209, 20.948], [2.833, 9.907, 20.02], [9.409, 4.684, 20.203], [-0.003, 2.979, 20.492], [2.788, 10.083, 22.781], [8.037, 10.083, 22.784], [5.556, 8.332, 24.546], [7.798, 6.1, 15.534], [4.257, 7.559, 13.82], [10.23, 0.009, 14.669], [4.148, 6.243, 16.447], [1.671, 0.16, 18.064], [2.862, 5.304, 18.212], [8.867, 6.051, 17.301], [2.318, 1.462, 15.89], [0.957, 2.836, 18.621], [2.816, 6.464, 17.122], [5.904, 6.009, 18.662], [1.156, 4.941, 13.557], [0.534, 3.973, 16.444], [0.176, 5.428, 15.113], [0.849, 0.013, 15.983], [7.494, 8.047, 16.529], [3.912, 9.373, 14.294], [8.928, 4.633, 14.983], [9.637, 6.959, 14.986], [4.145, 1.802, 16.068], [5.261, 9.399, 18.69], [2.243, 9.399, 15.057], [5.804, 0.878, 16.809], [6.237, 9.601, 17.151], [6.53, 6.3, 14.13], [7.886, 9.806, 18.401], [0.074, 9.046, 17.173], [-0.054, 2.924, 17.392]]}, "run_times": ["melt and quench of 2 cells with the learned potential PET-MAD, 64 runs (172 atoms): 3,131 to 8,071 s each on 4 vCPUs (AMD EPYC).", "r²SCAN relaxation, 128 runs (172 atoms): 114 to 1,486 s each on 16 vCPUs (AMD EPYC, Intel Xeon).", "HSE06 single point, 4 runs (172 atoms): 612 to 1,026 s each on 16 vCPUs (AMD EPYC, Intel Xeon)."]}